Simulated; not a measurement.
{"formula": "CsPaH2F8", "space_group": "P-3", "property": "refractive index and optical absorption", "method": {"name": "r²SCAN with spin–orbit coupling, by independent particles, with the shift that would give HSE06's gap without the coupling, and without excitons, local fields or phonons", "program": "dft", "known_error": "In our tests it missed 15 measured gaps of compounds of Tl, Pb or Bi by 0.4 eV on average, mostly too low, and eight refractive indices were 4% too high."}, "notes": ["Each transition is smeared by 0.1 eV, which limits how well an onset is placed.", "r²SCAN misplaces the f levels of Pa, so the transitions from or to them are unreliable.", "The remaining notes are on the crystal's structure and ground state.", "Few compounds of Pa have been made, so a missing competing phase is likelier than usual.", "Where empty 5f levels set the gap, that in r²SCAN can be far narrower than a hybrid functional's, and we haven't tested it against measurement.", "With spin–orbit coupling a gap in r²SCAN is usually too narrow, so it needn't be nearer the real one than the gap without."], "values": {"refractive_index_at_long_wavelengths": 1.45, "electronic_permittivity": 2.11, "refractive_index_at_589_nm": 1.46, "refractive_index_at_589_nm_by_polarisation": {"across c": 1.45, "along c": 1.48}, "birefringence_at_long_wavelengths": 0.033, "birefringence_at_589_nm": 0.034, "abbe_number": 77, "onset_of_direct_absorption_at_1_per_μm_eV": 7.16, "onset_above_band_gap_eV": 0.68, "onset_of_direct_absorption_at_10_per_μm_eV": 7.91, "direct_absorption_at_589_nm_per_μm": 0, "efficiency_of_an_ideal_solar_cell_0.5_μm_thick_by_direct_absorption_percent": 0.0}, "structure": {"cell": {"a": 5.214, "c": 8.421}, "sites": [["Cs", "1a", 0, 0, 0], ["Pa", "1b", 0, 0, 0.5], ["H", "2d", "1/3", "2/3", 0.2068], ["F", "2d", "1/3", "2/3", 0.0948], ["F", "6g", 0.0222, 0.3299, 0.347]], "relaxed_in": "r²SCAN", "starting_structure": "a calculated one from the Alexandria database"}, "ground_state": {"method": "r²SCAN", "program": "dft", "energy_above_hull_meV_per_atom": 49, "magnetic_order": "none"}, "notes_on_the_results": {"notes": ["Every transition is moved up by 1.89 eV, which without the coupling would make the least direct gap 6.78 eV, as in HSE06. The coupling narrows r²SCAN's least direct gap by 0.30 eV, to 4.60 eV, which the shift makes 6.48 eV. It narrows r²SCAN's band gap by 0.29 eV, and the same change turns the 6.77 eV in HSE06 into 6.47 eV.", "Direct absorption that is under 1 per μm, but can still matter in a thick piece, begins at the least direct gap of 6.48 eV.", "The polarisations' onsets lie close together: their spread, from where one reaches 1 per μm to where all do, is 0.02 eV.", "Up to 13 eV, the mean ε₂, smoothed by 0.1 eV, has 6 peaks, of which the lowest in energy and the most prominent are 0.20 at 7.4 eV, 1.3 at 8.1 eV, 1.4 at 10.2 eV and 2.0 at 11.3 eV.", "Without the coupling, by the same functional and shift, absorption would reach 1 per μm at 7.38 eV, which is 0.61 eV above its band gap of 6.77 eV; the spread between polarisations would be 0.13 eV; the index at 589 nm would be 1.46; the Abbe number would be 75.8; a film's efficiency would be 0.0%."]}, "run_times": {"this_property": ["r²SCAN single point (12 atoms, 48 k-points): 6 s on 4 vCPUs (Intel Xeon).", "HSE06 single point with band energies (12 atoms, 24 k-points, bands at 1 k-point): 17 s on 16 vCPUs (Intel Xeon).", "r²SCAN+SOC single point with band energies (12 atoms, 48 k-points, with a search for the band edges over many further k-points): 33 s on 16 vCPUs (Intel Xeon).", "r²SCAN+SOC single point with independent-particle optics (12 atoms, 144 k-points, 3,888-point k-mesh for the optics, 106 empty bands): 17 min on 32 vCPUs (Intel Xeon).", "r²SCAN single point with independent-particle optics (12 atoms, 144 k-points, 3,888-point k-mesh for the optics, 93 bands): 85 s on 16 vCPUs (Intel Xeon).", "r²SCAN single point with independent-particle optics (12 atoms, 81 k-points, 93 bands, k·p interpolation between the k-points): 30 s on 4 vCPUs (Intel Xeon).", "Together these used 9.9 vCPU-hours."]}}